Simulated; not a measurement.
{"formula": "TiV7O12", "space_group": "P1", "property": "electric field gradients and quadrupole couplings", "method": {"name": "r²SCAN+U (U = 1.4 eV on Ti and 1 eV on V)", "program": "dft", "known_error": "In our tests on 74 crystals, none a known magnet or with a U, 83 quadrupole couplings lay typically 10% from the measured ones, but small ones can be far off, and in four salts with nearly degenerate d orbitals Fe's Mössbauer splittings were mostly 1.6 to 3 times too large."}, "notes": ["The gradients are for atoms at rest. Vzz is the tensor's principal value of largest size. A coupling is the size of eQVzz/h, for the isotope's tabulated quadrupole moment Q (Stone, IAEA, INDC(NDS)-0833, 2021). A site's number counts its element's sites in the structure's order.", "The gradients are those of the magnetic state, whose order, uneven filling of the orbitals or slight distortion can give a site a gradient or an asymmetry that the structure's symmetry forbids. Where it makes a site's atoms differ, the largest is given. An NQR line leaves out the hyperfine field of that order, which would split it.", "The remaining notes are on the crystal's structure and ground state.", "In our tests on oxides, the gap in r²SCAN with a U missed measured ones by 0.5 eV on average, and was about as often too wide as too narrow.", "r²SCAN+U can choose the wrong magnetic order, or give one to a crystal that really has none."], "caution": "Some of these results are doubtful; see the notes after them.", "structure": {"cell": {"a": 5.021, "b": 5.482, "c": 7.461, "alpha": 96.56, "beta": 90, "gamma": 89.73}, "sites": [["Ti", "1a", -0.0074, 0.0037, -0.0022], ["V", "1a", -0.0054, 0.4114, 0.2979], ["V", "1a", 0.4973, 0.5171, 0.4896], ["V", "1a", 0.4956, 0.9069, 0.7904], ["V", "1a", 0.4953, 0.5067, 0.9921], ["V", "1a", 0.501, 0.9005, 0.3005], ["V", "1a", 0.9962, 0.0157, 0.4921], ["V", "1a", 0.9969, 0.4061, 0.7929], ["O", "1a", 0.1491, 0.3611, 0.5505], ["O", "1a", 0.1451, 0.0566, 0.2317], ["O", "1a", 0.1806, 0.7122, 0.8986], ["O", "1a", 0.3058, 0.2001, 0.8969], ["O", "1a", 0.3403, 0.8668, 0.5503], ["O", "1a", 0.3396, 0.5507, 0.2338], ["O", "1a", 0.6445, 0.5582, 0.7438], ["O", "1a", 0.6611, 0.8626, 0.043], ["O", "1a", 0.6918, 0.2111, 0.3935], ["O", "1a", 0.8144, 0.7117, 0.3956], ["O", "1a", 0.8499, 0.0586, 0.7451], ["O", "1a", 0.843, 0.3559, 0.0405]], "relaxed_in": "r²SCAN+U (U = 1.4 eV on Ti and 1 eV on V)", "starting_structure": "a guess, made by putting other elements into another crystal's structure, and relaxing or resizing it with learned potentials"}, "values": {"sites": {"Ti": {"Vzz_1e21_V_per_m2": -1.37, "asymmetry": 0.73, "isotope": "49Ti", "quadrupole_coupling_size_MHz": 8.17, "highest_NQR_line_MHz": 1.65}, "V1": {"Vzz_1e21_V_per_m2": -6.8, "asymmetry": 0.29, "Vzz_axis": "towards a neighbouring O", "isotope": "51V", "quadrupole_coupling_size_MHz": 8.55, "highest_NQR_line_MHz": 1.82}, "V2": {"Vzz_1e21_V_per_m2": 4.56, "asymmetry": 0.3, "Vzz_axis": "at 60° to its shortest bond (to O)", "isotope": "51V", "quadrupole_coupling_size_MHz": 5.74, "highest_NQR_line_MHz": 1.22}, "V3": {"Vzz_1e21_V_per_m2": -6.61, "asymmetry": 0.43, "Vzz_axis": "towards a neighbouring O", "isotope": "51V", "quadrupole_coupling_size_MHz": 8.32, "highest_NQR_line_MHz": 1.75}, "V4": {"Vzz_1e21_V_per_m2": 6.32, "asymmetry": 0.85, "Vzz_axis": "at 68° to its shortest bond (to O)", "isotope": "51V", "quadrupole_coupling_size_MHz": 7.95, "highest_NQR_line_MHz": 1.57}, "V5": {"Vzz_1e21_V_per_m2": 3.79, "asymmetry": 0.4, "Vzz_axis": "at 62° to its shortest bond (to O)", "isotope": "51V", "quadrupole_coupling_size_MHz": 4.77, "highest_NQR_line_MHz": 1.0}, "V6": {"Vzz_1e21_V_per_m2": -6.23, "asymmetry": 0.54, "Vzz_axis": "at 69° to its shortest bond (to O)", "isotope": "51V", "quadrupole_coupling_size_MHz": 7.83, "highest_NQR_line_MHz": 1.63}, "V7": {"Vzz_1e21_V_per_m2": -6.63, "asymmetry": 0.86, "Vzz_axis": "at 72° to its shortest bond (to O)", "isotope": "51V", "quadrupole_coupling_size_MHz": 8.34, "highest_NQR_line_MHz": 1.65}, "O1": {"Vzz_1e21_V_per_m2": -3.31, "asymmetry": 0.49, "isotope": "17O", "quadrupole_coupling_size_MHz": 2.05, "highest_NQR_line_MHz": 0.589}, "O2": {"Vzz_1e21_V_per_m2": -2.97, "asymmetry": 0.34, "isotope": "17O", "quadrupole_coupling_size_MHz": 1.84, "highest_NQR_line_MHz": 0.54}, "O3": {"Vzz_1e21_V_per_m2": -2.77, "asymmetry": 0.6, "isotope": "17O", "quadrupole_coupling_size_MHz": 1.71, "highest_NQR_line_MHz": 0.484}, "O4": {"Vzz_1e21_V_per_m2": -3.05, "asymmetry": 0.56, "isotope": "17O", "quadrupole_coupling_size_MHz": 1.89, "highest_NQR_line_MHz": 0.538}, "O5": {"Vzz_1e21_V_per_m2": -3.36, "asymmetry": 0.49, "isotope": "17O", "quadrupole_coupling_size_MHz": 2.08, "highest_NQR_line_MHz": 0.598}, "O6": {"Vzz_1e21_V_per_m2": -2.57, "asymmetry": 0.77, "isotope": "17O", "quadrupole_coupling_size_MHz": 1.59, "highest_NQR_line_MHz": 0.438}, "O7": {"Vzz_1e21_V_per_m2": -4.36, "asymmetry": 0.15, "isotope": "17O", "quadrupole_coupling_size_MHz": 2.7, "highest_NQR_line_MHz": 0.806}, "O8": {"Vzz_1e21_V_per_m2": -2.99, "asymmetry": 0.43, "isotope": "17O", "quadrupole_coupling_size_MHz": 1.85, "highest_NQR_line_MHz": 0.538}, "O9": {"Vzz_1e21_V_per_m2": -4.03, "asymmetry": 0.08, "isotope": "17O", "quadrupole_coupling_size_MHz": 2.49, "highest_NQR_line_MHz": 0.747}, "O10": {"Vzz_1e21_V_per_m2": -3.74, "asymmetry": 0.36, "isotope": "17O", "quadrupole_coupling_size_MHz": 2.31, "highest_NQR_line_MHz": 0.677}, "O11": {"Vzz_1e21_V_per_m2": -4.02, "asymmetry": 0.05, "isotope": "17O", "quadrupole_coupling_size_MHz": 2.49, "highest_NQR_line_MHz": 0.746}, "O12": {"Vzz_1e21_V_per_m2": -3.76, "asymmetry": 0.05, "isotope": "17O", "quadrupole_coupling_size_MHz": 2.33, "highest_NQR_line_MHz": 0.699}}}, "ground_state": {"method": "r²SCAN+U", "program": "dft", "energy_above_hull_meV_per_atom": 1, "magnetic_order": "antiferromagnetic"}, "notes_on_the_results": {"notes": ["By Löwdin's projections, V1's d orbitals hold 3.33 electrons, and dxy + dx²−y² − (dxz + dyz)/2 − dz² is −0.55, with z along the axis of Vzz; V3's d orbitals hold 3.31 electrons, and dxy + dx²−y² − (dxz + dyz)/2 − dz² is −0.53, with z along the axis of Vzz; V7's d orbitals hold 3.29 electrons, and dxy + dx²−y² − (dxz + dyz)/2 − dz² is −0.52, with z along the axis of Vzz. These counts move charge from anions to cations, so they compare only between sites with like neighbours, and to about 0.03 electron. A positive imbalance makes Vzz more positive, but uneven p orbitals, which aren't counted, often outweigh it.", "Where the asymmetry is near 1, Vzz's sign and axis say little.", "The remaining notes are on the crystal's structure and ground state.", "Against the structure on which the magnetic orders were first compared, the lowest one's relaxation strains the crystal by up to 1.1% and shifts atoms by up to 0.08 Å.", "The electrons with a U may settle in several states, and this is the lowest that a search found in this cell."]}, "run_times": {"this_property": ["r²SCAN+U single point with electric field gradients (40 atoms, 96 k-points, spin-polarised): 2.5 min on 16 vCPUs (AMD EPYC).", "r²SCAN+U single point (40 atoms, 96 k-points, spin-polarised): 2.3 min on 16 vCPUs (AMD EPYC).", "Together these used 77 vCPU-minutes."]}}